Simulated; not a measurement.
{"material": "amorphous As₁₈Sb₁₅Ge₁₁Se₅₆", "family": "infrared chalcogenide glasses", "design": {"base": "Se", "second": "Ge", "second_percent": 11, "third": "As", "third_percent": 18, "fourth": "Sb", "fourth_percent": 15}, "nominal_atomic_percent": {"As": 18.0, "Ge": 11.0, "Sb": 15.0, "Se": 56.0}, "method": "A learned potential (a NEP) cooled 6 melts of about 100 atoms (starting temperature 1200 K) at 0.7 K/ps, under 0.3 GPa, and another, PET-MAD, annealed them. r²SCAN+rVV10 then relaxed each glass's atoms and volume at 0 K. The melts were cooled under a load, which was chosen to bring six trial glasses near their measured densities. So fast a quench leaves more disorder than a real glass has, and the composition may really crystallise or unmix. VASP then calculated the cells in r²SCAN+rVV10 at one k-point, without spin. A cell counts as relaxed if no force is over 0.15 eV/Å. A learned potential proposes how the ions follow a strain or a field, and directions in which it slides are pinned. That can leave one cell's modulus a fifth too high. The moduli are Voigt's averages, an upper bound. Neighbours are counted within 0.4 Å of the sum of their covalent radii but not across four-membered rings, and their means are over the atoms. The mean bond length averages each kind of bond's median. The formation energy is from the elements' crystals and molecules, whose runs had their own cutoff and k-meshes, with no correction. The electrons' responses are plain r²SCAN's. The spectrum is of independent electrons on a finer mesh, with the empty bands raised by HSE06's shift. Tauc's line is fitted where α is 100,000 to 400,000 per cm. The index is at 1550 nm, from that spectrum alone. The index leaves out the defects' absorption, below the Tauc gap or under 0.25 eV in r²SCAN. A nearly gapless cell's index can be a fifth from the others'.", "check_against_measurements": {"summary": "Against measurements on chalcogenide films and glasses, this method's mean error, and its root-mean-square error in a change, were: density 3% low and 4% (32 cases, and 1 with no value); Young's modulus 14% low and 20% (32 cases); index 7% high and 11% (18 cases); dielectric constant κ 4% high and 24% (8 cases, and 2 with no value); Tauc gap 22% low and 29% (27 cases). Over amorphous materials of all sorts, they were 1% high and 2% for 50 bond lengths, and 1% high and 13% for 53 coordination numbers. Between like materials the Tauc gap did no better than predicting no change. There were too few cases to judge dielectric constant κ. No formation energy or thermal conductivity was compared.", "properties": {"density": {"bar": "met", "least_change_taken_as_resolved": "10%"}, "Young's modulus": {"bar": "missed, with an error in a change of 20%, against a bar of 13% and 44% for predicting no change", "least_change_taken_as_resolved": "22%"}, "refractive index": {"bar": "missed, with an error in a change of 11%, against a bar of 3.5% and 22% for predicting no change", "least_change_taken_as_resolved": "13%"}, "mean bond length": {"bar": "missed, with an error in a change of 2.7% among films, against a bar of 2% and 22% for predicting no change", "least_change_taken_as_resolved": "4%"}, "mean coordination number": {"bar": "missed, with an error in a change of 13% (15% among films), against a bar of 10% and 69% for predicting no change", "least_change_taken_as_resolved": "17%"}}, "failed": {"Tauc gap, between like materials": "an error in a change of 29%, against a bar of 9% and 24% for predicting no change"}}, "remarks": ["Tauc's line is fitted to the cells' mean r²SCAN spectrum of independent electrons, raised by that much, where α is 100,000 to 400,000 cm⁻¹."], "density_g_per_cm3": {"mean": 4.682, "standard_error": 0.029, "cells": 6}, "youngs_modulus_gpa": {"mean": 18.238, "standard_error": 1.233, "cells": 6}, "refractive_index": {"mean": 2.924, "standard_error": 0.018, "cells": 4}, "static_dielectric_constant": {"mean": 14.453, "standard_error": 0.61, "cells": 4}, "tauc_gap_ev": {"mean": 1.508, "standard_error": 0.039, "cells": 4}, "mean_coordination": {"mean": 2.557, "standard_error": 0.007, "cells": 6}, "mean_bond_length_angstrom": {"mean": 2.492, "standard_error": 0.001, "cells": 6}, "formation_energy_ev_per_atom": {"mean": -0.134, "standard_error": 0.003, "cells": 6}, "reuss_lower_bound_on_youngs_modulus_gpa": 16.438, "neighbours": {"As": {"As": {"number": 0.796, "median_distance_angstrom": 2.504}, "Ge": {"number": 0.167, "median_distance_angstrom": 2.49}, "Sb": {"number": 0.213, "median_distance_angstrom": 2.729}, "Se": {"number": 1.824, "median_distance_angstrom": 2.424}}, "Ge": {"As": {"number": 0.273, "median_distance_angstrom": 2.49}, "Se": {"number": 3.606, "median_distance_angstrom": 2.379}}, "Sb": {"As": {"number": 0.256, "median_distance_angstrom": 2.729}, "Sb": {"number": 0.067, "median_distance_angstrom": 2.955}, "Se": {"number": 2.722, "median_distance_angstrom": 2.627}}, "Se": {"As": {"number": 0.586, "median_distance_angstrom": 2.424}, "Ge": {"number": 0.708, "median_distance_angstrom": 2.379}, "Sb": {"number": 0.729, "median_distance_angstrom": 2.627}}}, "spectrum": {"note": "Near and below the gap it includes the defect states that so fast a quench leaves.", "photon_energy_ev": [0.5, 1.0, 1.5, 2.0, 2.5, 3.0, 3.5, 4.0, 4.5], "epsilon_2": [0.0, 0.0, 0.085, 2.002, 5.571, 8.42, 9.802, 10.536, 10.547]}, "notes_on_the_results": {"remarks": ["HSE06's highest filled and lowest empty levels at Γ, which may be a defect's, lie 1.79, 1.63, 1.43, 1.53 eV apart in the cells. It puts the six levels on each side of the gap 0.46 eV further apart, on average, than r²SCAN does.", "The cells' own indices are 2.961, 2.873, 2.938, 2.922, and those cells' mean density is 4.674 g/cm³."]}, "run_times": ["melt and quench on a learned NEP in LAMMPS, and an anneal on PET-MAD-S 1.6, 6 runs (98 to 102 atoms): 948 to 1,202 s each on 4 vCPUs (AMD EPYC).", "r²SCAN+rVV10 relaxation in VASP, 6 runs (98 to 102 atoms): 335 to 2,470 s each on 16 vCPUs (AMD EPYC, Intel Xeon).", "r²SCAN response to a field in VASP, 4 runs (98 to 102 atoms): 2,001 to 2,512 s each on 16 vCPUs (AMD EPYC).", "r²SCAN+rVV10 force constants in VASP, 4 runs (98 to 102 atoms): 489 to 1,358 s each on 16 vCPUs (AMD EPYC).", "r²SCAN+rVV10 elastic constants in VASP, 6 runs (98 to 102 atoms): 883 to 1,161 s each on 16 vCPUs (AMD EPYC).", "HSE06 levels in VASP, 4 runs (98 to 102 atoms): 138 to 242 s each on 16 vCPUs (AMD EPYC, Intel Xeon).", "r²SCAN optical spectrum in VASP, 4 runs (98 to 102 atoms): 357 to 768 s each on 16 vCPUs (AMD EPYC, Intel Xeon)."]}